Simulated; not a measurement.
{"material": "amorphous Al₂₉Hf₂₇Sr₂₇Si₁₇ oxynitride with 19% N", "family": "amorphous high-κ oxides", "design": {"base": "Hf", "second": "Al", "second_percent": 29, "third": "Sr", "third_percent": 27, "fourth": "Si", "fourth_percent": 17, "nitrogen": 19}, "nominal_atomic_percent": {"Al": 11.85, "Hf": 11.03, "N": 11.24, "O": 47.9, "Si": 6.95, "Sr": 11.03}, "method": "One cell of this glass, which learned potentials quenched from the melt and DFT then relaxed. One cell's values scatter about the glass's. Springs kept the hot anions from pairing. So fast a quench leaves more disorder than a real glass has, and the composition may really crystallise or unmix. VASP then calculated the cells in r²SCAN+rVV10 at one k-point, without spin. A cell counts as relaxed if no force is over 0.15 eV/Å. A learned potential proposes how the ions follow a strain or a field, and directions in which it slides are pinned. That can leave one cell's modulus a fifth too high. The moduli are Voigt's averages, an upper bound. Neighbours are counted within 1.32 times the cation's usual distance to its three nearest anions, and their means are over the cations. The mean bond length averages each kind of bond's median. The formation energy is from the elements' crystals and molecules, whose runs had their own cutoff and k-meshes, with no correction. The electrons' responses are plain r²SCAN's. The spectrum is of independent electrons on a finer mesh, with the empty bands raised by HSE06's shift. Tauc's line is fitted where α is 30,000 to 200,000 per cm, and no gap is given where it ends well below the cells' lowest transitions. The index is at 633 nm, from ε∞ in a finite field, with that spectrum's dispersion.", "check_against_measurements": {"summary": "Against measurements on dense films and bulk glasses of oxides and oxynitrides, this method's mean error, and its root-mean-square error in a change, were: density 1% low and 5% (45 cases); Young's modulus 18% low and 21% (29 cases); index 1% high and 3% (34 cases); dielectric constant κ 3% low and 37% (76 cases); Tauc gap 13% low and 23% (31 cases, and 1 with no value). Over amorphous materials of all sorts, they were 1% high and 2% for 50 bond lengths, and 1% high and 13% for 53 coordination numbers. No formation energy or thermal conductivity was compared.", "properties": {"density": {"bar": "met", "least_change_taken_as_resolved": "12%"}, "Young's modulus": {"bar": "missed, with an error in a change of 21% (23% among films), against a bar of 11% and 64% for predicting no change", "least_change_taken_as_resolved": "26%"}, "refractive index": {"bar": "missed, with an error in a change of 4.1% among films, against a bar of 3.5% and 19% for predicting no change", "least_change_taken_as_resolved": "7%"}, "dielectric constant κ": {"bar": "missed, with an error in a change of 37% (45% among films), against a bar of 15% and 90% for predicting no change", "least_change_taken_as_resolved": "57%"}, "Tauc gap": {"bar": "missed, with an error in a change of 23%, against a bar of 9% and 39% for predicting no change", "least_change_taken_as_resolved": "26%"}, "mean bond length": {"bar": "missed, with an error in a change of 2.7% among films, against a bar of 2% and 22% for predicting no change", "least_change_taken_as_resolved": "4%"}, "mean coordination number": {"bar": "missed, with an error in a change of 13% (15% among films), against a bar of 10% and 69% for predicting no change", "least_change_taken_as_resolved": "17%"}}}, "atoms_in_the_cell": {"Al": 13, "Hf": 11, "N": 11, "O": 48, "Si": 6, "Sr": 11}, "density_g_per_cm3": 5.304, "youngs_modulus_gpa": 106.548, "mean_coordination": 5.463, "mean_bond_length_angstrom": 2.173, "formation_energy_ev_per_atom": -2.999, "static_dielectric_constant": 11.757, "refractive_index": 1.865, "tauc_gap_ev": 4.557, "bulk_modulus_gpa": 95.801, "shear_modulus_gpa": 40.524, "electronic_dielectric_constant": 3.382, "hse06_gap_between_levels_at_gamma_ev": 3.697, "failures": [], "structure_from_the_learned_potential": {"cubic_cell_side_angstrom": 11.099, "positions_angstrom": {"Al": [[4.753, 10.323, 2.271], [9.451, 5.993, 3.746], [1.755, 2.594, 10.498], [4.068, 2.345, 0.431], [1.019, 7.887, 3.225], [4.277, 7.309, 9.118], [1.222, 10.863, 4.846], [3.27, 9.186, 7.158], [11.07, 0.182, 9.188], [6.508, 5.063, 4.85], [3.355, 4.301, 8.718], [4.33, 7.668, 4.38], [4.258, 5.315, 11.096]], "Hf": [[2.454, 1.796, 3.034], [8.969, 3.965, 6.852], [6.181, 9.304, 6.844], [10.07, 10.712, 3.22], [9.175, 0.175, 6.427], [7.694, 4.543, 1.72], [4.049, 0.137, 5.445], [0.794, 7.941, 8.431], [10.26, 2.751, 4.108], [4.622, 4.71, 2.897], [3.524, 7.857, 1.605]], "N": [[4.885, 8.644, 2.903], [5.362, 1.394, 10.738], [2.327, 10.336, 6.176], [3.313, 3.67, 10.439], [2.764, 8.003, 8.465], [9.37, 9.698, 1.666], [0.042, 6.382, 3.155], [8.247, 5.242, 5.262], [5.303, 6.171, 4.092], [9.42, 7.494, 5.031], [0.318, 9.262, 4.287]], "O": [[10.224, 0.208, 10.734], [3.872, 9.808, 0.793], [8.606, 10.505, 4.584], [4.345, 8.315, 6.02], [5.756, 8.101, 8.614], [1.712, 4.798, 8.318], [7.455, 10.786, 7.434], [7.706, 3.408, 8.33], [2.397, 1.456, 4.997], [10.192, 9.516, 6.779], [1.304, 1.351, 9.382], [7.758, 0.306, 10.937], [3.902, 0.269, 3.37], [2.669, 7.345, 3.766], [5.869, 10.35, 5.12], [4.556, 5.529, 9.116], [8.174, 6.417, 2.49], [6.253, 0.125, 1.913], [8.494, 9.01, 10.358], [0.479, 3.841, 10.555], [9.393, 1.445, 2.899], [5.072, 1.886, 5.757], [8.573, 5.002, 0.012], [3.582, 3.924, 4.651], [3.302, 5.664, 1.553], [10.815, 3.848, 5.777], [0.149, 6.4, 9.678], [10.331, 4.037, 8.417], [0.981, 3.156, 3.258], [1.089, 0.25, 2.946], [6.448, 3.887, 3.449], [7.443, 2.513, 1.184], [8.662, 2.219, 5.712], [4.596, 10.457, 7.57], [0.609, 7.488, 6.478], [5.734, 4.322, 6.253], [4.35, 7.189, 10.914], [8.852, 6.134, 7.58], [9.39, 4.186, 2.963], [7.092, 7.66, 6.167], [5.713, 4.894, 0.953], [3.612, 3.263, 7.337], [10.128, 1.017, 8.011], [2.328, 1.675, 0.798], [1.554, 8.286, 1.549], [0.558, 9.653, 9.318], [10.889, 0.833, 5.211], [4.077, 2.803, 2.158]], "Si": [[4.459, 3.397, 5.93], [6.644, 1.193, 0.688], [8.992, 10.28, 0.133], [8.42, 6.724, 6.129], [10.659, 8.469, 5.599], [0.348, 4.839, 9.219]], "Sr": [[0.944, 4.856, 1.625], [1.476, 5.503, 5.215], [7.367, 8.554, 3.56], [1.494, 10.459, 0.539], [6.011, 1.659, 8.175], [7.166, 5.743, 9.203], [9.151, 2.655, 10.205], [6.983, 1.427, 3.957], [9.667, 7.317, 0.683], [1.134, 2.161, 7.001], [5.907, 9.754, 10.337]]}}, "structure_relaxed_by_dft": {"cubic_cell_side_angstrom": 11.1, "positions_angstrom": {"Al": [[4.752, 10.323, 2.275], [9.44, 5.99, 3.752], [1.761, 2.604, 10.505], [4.066, 2.343, 0.438], [1.017, 7.884, 3.225], [4.267, 7.306, 9.113], [1.23, 10.872, 4.843], [3.265, 9.183, 7.164], [11.077, 0.19, 9.191], [6.509, 5.066, 4.86], [3.365, 4.296, 8.718], [4.335, 7.672, 4.376], [4.261, 5.318, 11.097]], "Hf": [[2.468, 1.809, 3.049], [8.974, 3.969, 6.857], [6.18, 9.309, 6.846], [10.086, 10.718, 3.215], [9.181, 0.174, 6.426], [7.694, 4.547, 1.726], [4.046, 0.116, 5.449], [0.771, 7.965, 8.4], [10.258, 2.753, 4.118], [4.634, 4.708, 2.895], [3.506, 7.862, 1.607]], "N": [[4.897, 8.643, 2.898], [5.358, 1.392, 10.732], [2.31, 10.324, 6.183], [3.319, 3.679, 10.451], [2.746, 7.99, 8.452], [9.365, 9.703, 1.665], [0.048, 6.365, 3.188], [8.254, 5.243, 5.259], [5.299, 6.169, 4.098], [9.409, 7.511, 5.024], [0.32, 9.268, 4.283]], "O": [[10.218, 0.216, 10.731], [3.854, 9.803, 0.804], [8.618, 10.515, 4.586], [4.353, 8.341, 6.012], [5.735, 8.121, 8.614], [1.709, 4.753, 8.311], [7.459, 10.796, 7.424], [7.702, 3.413, 8.333], [2.402, 1.438, 5.011], [10.211, 9.512, 6.788], [1.312, 1.358, 9.392], [7.758, 0.315, 10.928], [3.897, 0.269, 3.369], [2.678, 7.359, 3.743], [5.883, 10.352, 5.108], [4.562, 5.529, 9.113], [8.181, 6.425, 2.48], [6.251, 0.122, 1.905], [8.475, 9.008, 10.367], [0.481, 3.849, 10.562], [9.404, 1.449, 2.895], [5.077, 1.876, 5.744], [8.589, 4.996, 0.018], [3.587, 3.899, 4.64], [3.313, 5.663, 1.564], [10.809, 3.846, 5.795], [0.157, 6.411, 9.645], [10.312, 4.039, 8.43], [0.987, 3.164, 3.292], [1.096, 0.26, 2.944], [6.459, 3.892, 3.454], [7.441, 2.517, 1.192], [8.665, 2.215, 5.705], [4.589, 10.47, 7.547], [0.606, 7.466, 6.453], [5.728, 4.324, 6.26], [4.331, 7.187, 10.911], [8.859, 6.127, 7.574], [9.382, 4.186, 2.976], [7.089, 7.658, 6.188], [5.724, 4.909, 0.956], [3.617, 3.244, 7.339], [10.139, 1.023, 8.003], [2.317, 1.692, 0.816], [1.524, 8.277, 1.542], [0.555, 9.658, 9.334], [10.895, 0.842, 5.207], [4.095, 2.798, 2.162]], "Si": [[4.463, 3.385, 5.929], [6.641, 1.198, 0.682], [8.986, 10.291, 0.128], [8.422, 6.729, 6.123], [10.662, 8.466, 5.59], [0.345, 4.837, 9.216]], "Sr": [[0.95, 4.852, 1.643], [1.479, 5.48, 5.217], [7.368, 8.569, 3.562], [1.491, 10.463, 0.538], [6.011, 1.664, 8.173], [7.176, 5.741, 9.213], [9.147, 2.648, 10.202], [6.991, 1.415, 3.951], [9.683, 7.322, 0.684], [1.142, 2.159, 7.005], [5.892, 9.747, 10.36]]}}, "run_times": ["melt and quench on the learned potential PET-MAD-S 1.6 (with VASP's single points, to correct its pressure), 6 runs (98 to 103 atoms): 6,196 to 9,112 s each on 4 vCPUs (AMD EPYC).", "r²SCAN+rVV10 relaxation in VASP, 6 runs (98 to 103 atoms): 316 to 1,858 s each on 16 vCPUs (AMD EPYC, Intel Xeon).", "r²SCAN response to a field in VASP, 4 runs (98 to 103 atoms): 1,128 to 1,622 s each on 16 vCPUs (AMD EPYC, Intel Xeon).", "r²SCAN+rVV10 force constants in VASP, 4 runs (98 to 103 atoms): 530 to 865 s each on 16 vCPUs (AMD EPYC, Intel Xeon).", "r²SCAN+rVV10 elastic constants in VASP, 6 runs (98 to 103 atoms): 938 to 2,580 s each on 16 vCPUs (AMD EPYC, Intel Xeon).", "HSE06 levels in VASP, 4 runs (98 to 103 atoms): 199 to 314 s each on 16 vCPUs (AMD EPYC, Intel Xeon).", "r²SCAN optical spectrum in VASP, 4 runs (98 to 103 atoms): 519 to 865 s each on 16 vCPUs (AMD EPYC, Intel Xeon)."]}